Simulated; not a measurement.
{"formula": "KZnScS3", "space_group": "Cmcm", "property": "effective masses", "method": {"name": "r²SCAN without spin–orbit coupling or phonons, as the bare bands' conductivity masses, averaged over each edge's carriers at 300 K", "program": "The DFT code and BoltzTraP2 26.3.1", "known_error": "In our tests against HSE06 with spin–orbit coupling, r²SCAN's mean masses were 8% off for the electrons of 12 semiconductors and 13% off for the holes of nine, which were mostly too light."}, "notes": ["A carrier's mass is the harmonic mean over directions.", "The distance to the next band is the least at one k-point, among the states within 0.1 eV of the edge.", "Coordinates of k are in the reciprocal axes of the conventional cell.", "The remaining notes are on the crystal's structure and ground state.", "The gap in r²SCAN is typically 20 to 30% too narrow, by our tests."], "values": {"electron_mass_mₑ": 1.1, "electron_masses_by_direction_mₑ": {"along a": 0.53, "along c": 1.5, "along b": 7.0}, "electron_density_of_states_mass_mₑ": 2.0, "effective_density_of_conduction_states_at_300_K_per_cm3": 7.3e+19, "conduction_bottom_at": "zone-boundary point k = (0, 1, 0)", "distance_to_the_next_conduction_band_eV": 0.07, "hole_mass_mₑ": 0.76, "hole_masses_by_direction_mₑ": {"along a": 0.32, "along c": 1.5, "along b": 6.4}, "hole_density_of_states_mass_mₑ": 1.3, "effective_density_of_valence_states_at_300_K_per_cm3": 3.8e+19, "valence_top_at": "Γ", "distance_to_the_next_valence_band_eV": 0.01}, "structure": {"cell": {"a": 3.814, "b": 14.147, "c": 10.071}, "sites": [["K", "4c", 0, 0.2557, 0.25], ["Zn", "4c", 0, 0.5367, 0.25], ["Sc", "4a", 0, 0, 0], ["S", "4c", 0, 0.9384, 0.25], ["S", "8f", 0, 0.3807, 0.5552]], "relaxed_in": "r²SCAN", "starting_structure": "a calculated one from the Alexandria database"}, "ground_state": {"method": "r²SCAN", "program": "dft", "energy_above_hull_meV_per_atom": 20, "magnetic_order": "none"}, "run_times": {"this_property": ["r²SCAN single point with band energies (12 atoms, 48 k-points, bands at 48 k-points): 12 s on 4 vCPUs (Intel Xeon).", "r²SCAN single point with band energies, 5 runs (12 atoms, 48 k-points): from 12 s (bands at 253 k-points) to 22 s (bands at 320 k-points) on 16 vCPUs (Intel Xeon), summing to 85 s.", "BoltzTraP2, band interpolation and Boltzmann transport (12 atoms, 7 bands, 769 irreducible k-points): 17 s on 4 vCPUs (AMD EPYC).", "Together these used 25 vCPU-minutes."]}}